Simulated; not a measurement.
{"formula": "La2CoPtO6", "space_group": "P2_1/c", "property": "relaxed structure and formation energy", "method": {"name": "r²SCAN+U (U = 2.3 eV on Co)", "program": "dft", "known_error": "On oxides and halides with a U in our tests, it missed measured formation enthalpies by 0.03 eV per atom and volumes by 1% on average. Its competing phases and elements may have used any of our builds. Put on one zero, their energies agreed within 0.13 meV per atom in nine of ten, but about one magnetic run in fifty ended in another state."}, "notes": ["A learned potential took the relaxation's first steps, and DFT finished it. No distortion of lower symmetry was looked for, except any that an order of spins or orbitals brings, so the crystal may be unstable against one.", "The values with spin–orbit coupling rest on a further run, with no atom moved and the spins started along c. All the others leave it out.", "The hull is built from a list of measured and predicted phases of these elements, in the same method. Most of those were relaxed by a learned potential and then loosely by DFT, which in a few left the potential's cell as it was.", "The energies of the metals with a U, and of O₂, F₂ and Cl₂, each have a shift that is fitted to measured formation enthalpies.", "A label such as O1 counts that element's sites, in the structure's order.", "The formation energy is relative to double hcp La, Co's fitted energy, fcc Pt and O₂'s fitted energy.", "Our list of phases has no other structure of this formula, so none was compared.", "Its gap is called direct or indirect in the zone of the magnetic cell, which is twice as large as the crystal's primitive cell and folds its bands.", "In our tests on oxides, the gap in r²SCAN with a U missed measured ones by 0.5 eV on average, and was about as often too wide as too narrow.", "r²SCAN+U can choose the wrong magnetic order, or give one to a crystal that really has none."], "caution": "Some of these results are doubtful; see the notes after them.", "values": {"formation_energy_eV_per_atom": -2.474, "energy_above_hull_meV_per_atom": 0, "band_gap_eV": 2.24, "gap_is_direct": false, "least_direct_gap_eV": 2.27, "density_g_per_cm3": 8.25, "volume_Å3_per_atom": 12.63, "magnetic_order": "antiferromagnetic", "kind_of_order_is_decided_in_this_method": true, "net_moment_μB_per_formula_unit": 0.0, "formation_energy_with_spin_orbit_eV_per_atom": -2.484, "band_gap_with_spin_orbit_eV": 2.21, "dimensions_of_bonding": 3, "is_polar": false, "nearest_neighbours_Å": {"Pt–O": 2.03, "Co–O": 2.06, "La–O": 2.4}, "neighbours": {"La": "8 O at 2.40 to 2.80 Å [2 more O at 3.24 to 3.32 Å]", "Co": "6 O (2 at 2.06 and 4 at 2.09 Å) [CoO₆ octahedron]", "Pt": "6 O at 2.03 Å [PtO₆ octahedron]", "O1": "1 Pt at 2.03 Å, 1 Co at 2.09 Å (Pt–O–Co 151°) and 3 La (1 at 2.42, 1 at 2.67 and 1 at 2.78 Å)", "O2": "1 Pt at 2.03 Å, 1 Co at 2.09 Å (Pt–O–Co 151°) and 3 La (1 at 2.42, 1 at 2.65 and 1 at 2.80 Å)", "O3": "1 Pt at 2.03 Å, 1 Co at 2.06 Å (Pt–O–Co 151°) and 2 La at 2.40 and 2.51 Å"}, "shortest_distances_of_other_pairs_Å": {"La–Pt": 3.26, "La–Co": 3.26, "La–La": 3.9, "Co–Pt": 3.96}, "lowest_mixture_of_other_formulas": [{"formula": "La5Pt2O12", "space_group": "C2/m", "share_of_atoms": 0.475, "formation_energy_eV_per_atom": -2.815, "structure_is_from": "Alexandria"}, {"formula": "La2Pt2O5", "space_group": "P4_2/m", "share_of_atoms": 0.225, "formation_energy_eV_per_atom": -2.462, "structure_is_by_analogy": true}, {"formula": "Co3O4", "space_group": "Fd-3m", "share_of_atoms": 0.175, "formation_energy_eV_per_atom": -1.309, "structure_is_from": "the Materials Project"}, {"formula": "LaCoO3", "space_group": "R-3c", "share_of_atoms": 0.125, "formation_energy_eV_per_atom": -2.546, "structure_is_from": "the Materials Project"}], "energy_above_that_mixture_meV_per_atom": -36}, "structure": {"cell": {"a": 5.576, "b": 5.719, "c": 9.688, "beta": 125.13}, "sites": [["La", "4e", 0.2385, 0.0482, 0.7501], ["Co", "2a", 0, 0, 0], ["Pt", "2d", 0.5, 0, 0.5], ["O", "4e", 0.1611, 0.2022, 0.4543], ["O", "4e", 0.251, 0.7105, 0.4518], ["O", "4e", 0.3403, 0.024, 0.2521]], "relaxed_in": "r²SCAN+U (U = 2.3 eV on Co)", "before_relaxation": {"source": "a calculated one from the Open Quantum Materials Database", "space_group": "P2_1/c", "cell": {"a": 5.556, "b": 5.719, "c": 9.642, "beta": 125.19}, "sites": [["La", "4e", 0.2375, 0.0526, 0.7502], ["Co", "2a", 0, 0, 0], ["Pt", "2d", 0.5, 0, 0.5], ["O", "4e", 0.1549, 0.2008, 0.4537], ["O", "4e", 0.251, 0.7061, 0.4503], ["O", "4e", 0.3413, 0.0241, 0.2496]]}}, "notes_on_the_results": {"notes": ["Through its 8 O, La shares faces with 1 Co and 1 Pt, edges with 4 La, 2 Co and 2 Pt, and corners with 6 La, 1 Co and 1 Pt. Through its 6 O, Co shares faces with 2 La, edges with 4 La, and corners with 2 La and 6 Pt. Through its 6 O, Pt shares faces with 2 La, edges with 4 La, and corners with 2 La and 6 Co.", "The relaxed crystal is itself among the listed phases, one from our own calculations.", "Occupations of the d shells' natural orbitals, out of 1 for each spin, with U = 2.3 eV on Co: Co, majority 1.00 × 3, 0.98 × 2 and minority 0.98 × 2, 0.13, 0.12, 0.06.", "The electrons with a U may settle in several states, and this is the lowest that a search found in this cell."]}, "run_times": {"relaxation_and_ground_state": ["r²SCAN+U single point, 6 runs (20 atoms): from 11 s (36 k-points, light settings) to 39 s (36 k-points, spin-polarised) on 4 vCPUs (AMD EPYC), summing to 2.5 min.", "r²SCAN+U single point, 12 runs (spin-polarised): from 10 s (20 atoms, 36 k-points, light settings) to 59 s (40 atoms, 80 k-points) on 16 vCPUs (AMD EPYC), summing to 5.0 min.", "r²SCAN+U search for the lowest filling of the orbitals, 2 runs (spin-polarised, light settings): 49 s (40 atoms, 9 k-points) and 91 s (20 atoms, 12 k-points) on 4 vCPUs (AMD EPYC).", "r²SCAN+U relaxation (20 atoms, 36 k-points, spin-polarised, 6 steps): 19 s on 16 vCPUs (AMD EPYC).", "r²SCAN+U single point with band energies, 3 runs (40 atoms, spin-polarised): from 23 s (12 k-points, bands at 11 k-points) to 91 s (80 k-points, bands at 61 k-points) on 16 vCPUs (AMD EPYC), summing to 2.9 min.", "r²SCAN+U+SOC single point with band energies (40 atoms, 12 k-points, bands at 11 k-points): 7.7 min on 16 vCPUs (AMD EPYC).", "Together these used 4.6 vCPU-hours."]}}